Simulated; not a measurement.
{"formula": "CsGeI3", "space_group": "R3m", "property": "relaxed structure and ground state", "method": {"name": "r²SCAN0", "program": "dft", "in_general": "The crystal is relaxed with density functional theory in a plane-wave PAW code, using r²SCAN0, a hybrid of r²SCAN with a quarter of exact exchange, with spin. DFT starts from a learned potential's guess (PET-MAD or PET-OMat) where that lies near the starting structure, and from the starting structure too where the guess goes far. A few collinear magnetic orders are tried wherever a moment survives, and the relaxation keeps the starting symmetry unless such an order lowers it. All this is at 0 K, for perfectly ordered crystals, without zero-point energy, spin–orbit coupling, a Hubbard U or long-range dispersion forces. Here r²SCAN relaxes each crystal first and searches its magnetic orders. r²SCAN0 then relaxes it again on a coarser k-mesh, and its energy is corrected to the usual mesh by the change that r²SCAN shows between the two. In HSE06, where we tested it, that leaves an error of about 2 meV per atom in an insulator, and up to 20 in a metal. Where both functionals give a crystal no moments and a gap of over 0.15 eV, and r²SCAN shows that the coarser mesh displaces its structure, that is corrected in the same way.", "caveats": ["Spin–orbit coupling, which is left out, may narrow this gap. In our tests on 207 iodides, pooled over methods from PBE and r²SCAN to hybrids and G₀W₀, it took 0.2 eV off the gap in the median, and up to 0.5."]}, "values": {"volume_Å3_per_atom": 44.68, "density_g_per_cm3": 4.36, "formation_energy_eV_per_atom": -0.964, "band_gap_eV": 2.17, "least_direct_gap_eV": 2.17, "magnetic_order": "none"}, "structure": {"cell": {"a": 8.428, "c": 10.896}, "sites": [["Cs", "3a", 0, 0, 0], ["Ge", "3a", 0, 0, 0.4613], ["I", "9b", 0.1623, 0.8377, 0.3414]], "relaxed_in": "r²SCAN0", "starting_structure": "a measured one from the Crystallography Open Database", "before_relaxation": {"space_group": "R3m", "cell": {"a": 8.358, "c": 10.61}, "sites": [["Cs", "3a", 0, 0, 0], ["Ge", "3a", 0, 0, 0.4706], ["I", "9b", 0.1639, 0.8361, 0.3391]]}}, "measured": ["Measured at an unlisted temperature: a = 8.358 Å and c = 10.610 Å (Stoumpos et al., Journal of the American Chemical Society, 2015; COD 4123710). The relaxed volume is 4.4% larger. In the measured cell, the relaxed fractional coordinates put every atom within 0.10 Å of its measured place."], "notes_on_the_results": {"notes": ["Relaxed CsGeI₃: space group R3m, 5 atoms in the primitive cell, 44.68 Å³ per atom, 4.36 g/cm³", "Neighbours: Cs has 12 I (6 at 4.22, 3 at 4.34 and 3 at 4.41 Å) [CsI₁₂ cuboctahedron]. Ge has 6 I (3 at 2.71 and 3 at 3.41 Å) [GeI₃ trigonal pyramid]. I has 2 Ge at 2.71 and 3.41 Å (166° apart) and 4 Cs (2 at 4.22, 1 at 4.34 and 1 at 4.41 Å).", "Formation energy: −0.964 eV per atom, from bcc Cs (space group Im-3m), Ge (space group Fd-3m) and solid I₂ (space group Cmce).", "Magnetism: no moments.", "r²SCAN had relaxed the crystal to 44.56 Å³ per atom.", "Band gap (r²SCAN0): 2.17 eV, direct, at the zone-boundary point k = (0, 0, 1.5). Spin–orbit coupling, which is left out, may narrow this gap. In our tests on 207 iodides, pooled over methods from PBE and r²SCAN to hybrids and G₀W₀, it took 0.2 eV off the gap in the median, and up to 0.5. On this structure r²SCAN's gap is 1.21 eV, and direct. Here k is in the reciprocal axes of the conventional cell."]}, "run_times": {"this_calculation": ["r²SCAN single point, 5 runs (5 atoms): from 4 s (3×3×3 k-mesh) to 17 s (256 k-points) on 4 vCPUs, summing to 58 s.", "r²SCAN relaxation, 4 runs (5 atoms): from 29 s (3×3×3 k-mesh, 10 steps) to 2.8 min (256 k-points, 13 steps) on 4 vCPUs (Intel Xeon), summing to 6.6 min.", "r²SCAN0 relaxation (5 atoms, 3×3×3 k-mesh, 10 steps): 3.6 min on 16 vCPUs (Intel Xeon).", "r²SCAN0 single point (5 atoms, 3×3×3 k-mesh): 15 s on 16 vCPUs (AMD EPYC).", "r²SCAN single point with band energies, 2 runs (5 atoms, 54 k-points): 6 s (bands at 3 k-points) and 13 s (bands at 35 k-points) on 4 vCPUs (Intel Xeon).", "r²SCAN0 single point with band energies (5 atoms, 80 k-points, bands at 1 k-point): 63 s on 16 vCPUs (AMD EPYC).", "Together these used 1.8 vCPU-hours."]}}